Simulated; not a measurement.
{"formula": "CuMgRhO4", "space_group": "Imma", "property": "electric field gradients and quadrupole couplings", "method": {"name": "r²SCAN+U (U = 3 eV on Cu)", "program": "dft", "known_error": "In our tests on 74 crystals, none a known magnet or with a U, 83 quadrupole couplings lay typically 10% from the measured ones, but small ones can be far off, and in four salts with nearly degenerate d orbitals Fe's Mössbauer splittings were mostly 1.6 to 3 times too large."}, "notes": ["The gradients are for atoms at rest. Vzz is the tensor's principal value of largest size. A coupling is the size of eQVzz/h, for the isotope's tabulated quadrupole moment Q (Stone, IAEA, INDC(NDS)-0833, 2021). A site's number counts its element's sites in the structure's order.", "The gradients are those of the magnetic state, whose order, uneven filling of the orbitals or slight distortion can give a site a gradient or an asymmetry that the structure's symmetry forbids. Where it makes a site's atoms differ, the largest is given. An NQR line leaves out the hyperfine field of that order, which would split it.", "The remaining notes are on the crystal's structure and ground state.", "r²SCAN+U can choose the wrong magnetic order, or give one to a crystal that really has none."], "caution": "Some of these results are doubtful; see the notes after them.", "structure": {"cell": {"a": 5.758, "b": 6.008, "c": 8.899}, "sites": [["Cu", "4c", 0.25, 0.25, 0.25], ["Mg", "4e", 0, 0.25, 0.6538], ["Rh", "4a", 0, 0, 0], ["O", "8h", 0, 0.031, 0.2261], ["O", "8i", 0.2236, 0.25, 0.977]], "relaxed_in": "r²SCAN+U (U = 3 eV on Cu)", "starting_structure": "a calculated one from the Alexandria database"}, "values": {"sites": {"Cu": {"Vzz_1e21_V_per_m2": -14.5, "asymmetry": 0.11, "Vzz_axis": "along c", "isotope": "63Cu", "quadrupole_coupling_size_MHz": 77.0, "highest_NQR_line_MHz": 38.6}, "Mg": {"Vzz_1e21_V_per_m2": 0.23, "asymmetry": 0.09, "isotope": "25Mg", "quadrupole_coupling_size_MHz": 1.09, "highest_NQR_line_MHz": 0.327}, "Rh": {"Vzz_1e21_V_per_m2": -8.29, "asymmetry": 1.0}, "O1": {"Vzz_1e21_V_per_m2": 4.19, "asymmetry": 0.96, "isotope": "17O", "quadrupole_coupling_size_MHz": 2.59, "highest_NQR_line_MHz": 0.69}, "O2": {"Vzz_1e21_V_per_m2": -4.65, "asymmetry": 0.89, "isotope": "17O", "quadrupole_coupling_size_MHz": 2.88, "highest_NQR_line_MHz": 0.775}}}, "ground_state": {"method": "r²SCAN+U", "program": "dft", "energy_above_hull_meV_per_atom": 71, "magnetic_order": "ferrimagnetic"}, "notes_on_the_results": {"notes": ["Among the atoms of Cu, Vzz lies along 2 different directions.", "By Löwdin's projections, Cu's d orbitals hold 9.29 electrons, and dxy + dx²−y² − (dxz + dyz)/2 − dz² is −0.63, with z along the axis of Vzz. These counts move charge from anions to cations, so they compare only between sites with like neighbours, and to about 0.03 electron. A positive imbalance makes Vzz more positive, but uneven p orbitals, which aren't counted, often outweigh it.", "At Mg, Rh, O1 and O2, a coarser mesh of k-points may change the gradient by up to a quarter, or by 0.04 × 10²¹ V/m² where it is small.", "Where the asymmetry is near 1, Vzz's sign and axis say little.", "The remaining notes are on the crystal's structure and ground state.", "The electrons with a U may settle in several states, and this is the lowest that a search found in this cell.", "The crystal comes out as a metal with its U, which suits insulators: a U favours moments, and an order of charges or orbitals that would open a gap can be missed.", "The ground state leaves out spin–orbit coupling, which is strong on Rh, and can change or remove the moments, and with them the order and any gap."]}, "run_times": {"this_property": ["r²SCAN+U single point with electric field gradients, 2 runs (14 atoms, spin-polarised): 25 s (576 k-points) and 53 s (1,296 k-points) on 16 vCPUs (AMD EPYC).", "r²SCAN+U single point (14 atoms, 576 k-points, spin-polarised): 35 s on 16 vCPUs (AMD EPYC).", "Together these used 30 vCPU-minutes."]}}